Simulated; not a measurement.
{"material": "amorphous SiO₂/largely crystalline HfO₂ with an oxide layer of 50% Nb and 50% Tm, at 10.9×10¹⁴ cations/cm²", "family": "thinner and thicker dipole layers between amorphous silica and largely crystalline hafnia", "design": {"dopant": "Nb", "codopant": "Tm", "share": 50, "cations": 12}, "added_cations_1e14_per_cm2": {"Nb": 5.44, "Tm": 5.44}, "method": "Learned potentials made this structure. NEP89 quenched the two films, and PET-MAD relaxed them, and then, with every mass set to 25 u, melted the middle of the stack at 5000 K, held it at 3200 K for 4.5 ps, cooled it to 1400 K in 9 ps and then to 100 K, and relaxed it. r²SCAN in our DFT code at 500 eV (PAW, Γ point, dipole correction) then relaxed it for up to 12 steps, towards 0.12 eV/Å. Atoms tagged 0 stayed where the potentials put them, and those tagged 2 moved as one body. The undoped stacks' and crystalline oxides' values were calculated beforehand in our DFT code, with the same PAW files. A threshold shift is the vacuum step of a blank, which is the same stack with a layer of HfO₂, less this stack's. The learned potential is poor for open 4f shells, so it melted Lu in place of Tm, and only the DFT relaxation tells the two apart. There Tm is trivalent, with its 4f electrons held in the core, so their levels are left out of the gap. The blank's layer has as many cations as this one. What HSE06 adds to the blank is taken from a blank with eight. No cell was tested for whether bonds still join the silica to the hafnia.", "check_against_measurements": "At this dose the method failed its check. With La, Al and Y, mean shifts from the blank were 0.37 V off, where predicting no shift gives 0.29, though the three came out in the measured order. From the stack with no layer, which wasn't the check's zero, they were 0.20 V off. The measured values were interpolated or scaled from other doses, and the other elements and quantities are unchecked at this one. No measured shift was compared for Nb. No measured shift was compared for Tm.", "limits": "There is no silicon channel, gate metal or fixed charge, and the layer was put at the interface by hand. The potentials have no explicit long-range electrostatics. PET-MAD's energies favour large dipoles more than r²SCAN's do, so it probably exaggerates differences between layers. The slab's free faces can set its gap. The melt's height is fixed by an assumed volume for each oxide, which the added thickness mostly repeats.", "note": "This is one small glass. Its step scatters from glass to glass by 0.6 to 1.2 V, depending on the layer, so only the mean of many is a prediction. A state's shares are as our DFT code divides it among the atoms, and another division would give other shares.", "caution": "Some of these results are doubtful; see the notes after them.", "zero_of_the_shifts": "The blank only adds HfO₂ to HfO₂, which should shift nothing, yet its vacuum step lies 0.41 ± 0.05 V from that of the stack with no layer, for an unknown cause. So the zero of these shifts is unsure by about that much, and those from the blank were mostly more negative than the measured ones. This layer's mean shift is negative from the blank and positive from the stack with no layer, so the calculation doesn't show which way it moves a threshold.", "threshold_shift_of_all_cells_V": {"mean": -0.107, "standard_error": 0.078, "cells": 128, "mean_from_the_stack_with_no_layer": 0.303}, "r2SCAN": {"vacuum_step_hafnia_less_silica_eV": -0.728, "slab_gap_eV": 2.271, "highest_filled_state_shares": {"O": 0.95, "Si": 0.0, "Hf": 0.05, "Nb": 0.0, "Tm": 0.0}, "lowest_empty_state_shares": {"O": 0.32, "Si": 0.01, "Hf": 0.0, "Nb": 0.65, "Tm": 0.01}, "threshold_shift_V": -1.155, "largest_force_left_eV_per_angstrom": 0.08, "dopants": {"Nb": {"effective_coordination_number": 4.65, "oxygen_bond_angstrom": 1.933, "share_of_its_oxygens_on_Si": 0.26, "share_of_its_oxygens_on_Hf": 0.33}, "Tm": {"effective_coordination_number": 5.37, "oxygen_bond_angstrom": 2.221, "share_of_its_oxygens_on_Si": 0.2, "share_of_its_oxygens_on_Hf": 0.32}}, "Si_O_Si_bridges": 42, "oxygens_on_one_Si": 12, "O_O_bonds": 0}, "structure_from_the_learned_potentials": {"cell_angstrom": [10.5, 10.5, 31.0], "elements": "O O O Si O O O Si Si Si O O O O Si O O O O O O O O O O Si Si O O O Si Si O Si O O Si O O O Si Si Si O Si O O Si O O O O O O O O Si O Si O O Si Si O Si O Si Si O Si O O O Hf O O Hf O O Hf O O O Hf O O Hf Hf Hf O O Hf Hf O O O Hf Hf O O O O O O O Hf O Hf Hf Hf O O O O O O O Hf O O Hf O O Hf O Hf O O O Hf Hf O Hf O O O O O O O O Hf Hf O Nb O O O Nb Tm Tm O O Tm O O Tm O O O O O Nb O O O O Nb Nb O O O Tm O O O Tm O Nb O", "tags": "100111011010110110000010100110101110001000001010011100100010110000110111221221111112122221112211212222122111121212221111221121111111212112222121111111111111111111111111111111111111", "positions_angstrom": [[8.806, 8.757, 11.944], [8.244, 7.063, 5.19], [1.873, 1.411, 7.009], [8.189, 2.128, 17.332], [1.342, 2.6, 13.205], [2.418, 6.262, 10.138], [1.326, 9.439, 7.278], [6.526, 6.148, 10.714], [9.564, 2.569, 9.612], [7.905, 9.722, 8.485], [7.378, 5.414, 11.861], [9.821, 8.393, 6.468], [6.539, 7.695, 11.132], [5.235, 9.447, 14.859], [4.308, 3.884, 6.398], [1.562, 8.806, 12.12], [5.94, 3.371, 9.883], [9.495, 9.501, 8.815], [7.973, 9.884, 5.274], [5.726, 4.216, 5.675], [7.394, 2.097, 5.542], [3.8, 10.243, 7.503], [5.617, 1.264, 11.078], [7.485, 3.846, 7.591], [7.304, 5.882, 9.305], [7.238, 3.66, 5.978], [0.405, 1.994, 6.758], [8.126, 1.89, 9.994], [4.953, 5.815, 10.79], [1.698, 5.361, 7.745], [5.142, 0.246, 12.229], [2.68, 9.256, 8.126], [0.029, 2.264, 10.892], [2.518, 9.793, 11.264], [7.33, 2.873, 12.25], [7.784, 0.582, 7.604], [1.443, 4.853, 6.214], [3.001, 4.612, 5.704], [2.546, 4.743, 20.407], [8.394, 4.509, 5.2], [8.338, 4.94, 8.449], [3.43, 1.327, 7.398], [1.965, 6.646, 8.684], [0.536, 7.417, 8.741], [7.312, 9.052, 11.389], [4.382, 4.26, 8.002], [9.316, 4.177, 9.501], [0.031, 8.687, 7.871], [7.431, 8.528, 7.446], [2.38, 9.591, 9.681], [2.133, 0.835, 11.594], [4.521, 1.165, 13.471], [0.649, 3.451, 6.121], [0.347, 5.81, 5.411], [7.216, 9.78, 9.93], [4.195, 2.248, 6.311], [9.213, 5.822, 5.726], [9.158, 5.789, 7.353], [3.41, 5.381, 11.054], [9.852, 1.128, 5.878], [3.395, 3.84, 10.489], [6.79, 2.342, 10.801], [8.248, 0.815, 6.05], [3.086, 7.684, 8.065], [8.273, 8.459, 6.031], [10.147, 2.132, 8.153], [0.732, 1.463, 12.127], [4.398, 3.328, 9.331], [3.798, 1.894, 8.871], [7.612, 4.303, 12.993], [9.958, 8.644, 14.88], [4.068, 9.667, 11.72], [9.308, 1.082, 23.535], [5.385, 9.918, 24.235], [10.418, 4.387, 19.628], [4.111, 2.776, 25.433], [5.584, 6.239, 23.923], [1.723, 2.892, 18.021], [9.641, 7.991, 23.18], [4.31, 4.303, 21.216], [9.032, 4.56, 13.709], [5.502, 2.619, 21.711], [7.092, 3.279, 17.717], [3.004, 7.802, 25.179], [2.272, 10.27, 18.073], [1.216, 4.452, 23.74], [5.478, 2.706, 23.892], [7.938, 1.039, 25.071], [0.547, 6.448, 23.722], [5.211, 8.318, 19.975], [2.911, 9.852, 20.933], [6.92, 7.983, 20.979], [2.764, 4.455, 25.042], [3.565, 9.756, 25.628], [9.024, 3.852, 23.28], [7.221, 7.087, 22.791], [0.146, 2.65, 24.0], [1.233, 9.427, 19.754], [6.183, 8.187, 24.724], [7.033, 6.026, 25.42], [3.97, 4.359, 23.397], [6.498, 4.424, 23.516], [4.932, 6.194, 21.702], [8.898, 9.56, 25.033], [1.31, 8.397, 24.27], [0.229, 4.558, 17.438], [0.229, 2.798, 21.787], [4.314, 0.736, 21.479], [9.111, 4.069, 21.312], [8.159, 7.661, 24.594], [8.275, 2.119, 20.944], [9.307, 2.709, 25.552], [5.066, 5.822, 19.0], [1.633, 2.785, 25.605], [1.734, 6.21, 25.484], [1.288, 0.793, 24.064], [7.911, 9.625, 20.832], [3.778, 7.961, 21.48], [0.046, 0.44, 16.031], [0.618, 1.201, 19.548], [10.395, 9.889, 23.471], [4.038, 7.829, 23.521], [0.119, 10.057, 21.42], [6.558, 2.405, 19.774], [6.322, 0.096, 25.81], [7.199, 5.464, 18.409], [7.392, 4.358, 20.138], [8.958, 5.55, 17.252], [0.124, 7.851, 19.694], [0.993, 6.25, 20.354], [1.436, 2.933, 20.253], [5.406, 0.692, 19.838], [8.07, 4.352, 24.918], [1.606, 5.838, 18.178], [6.601, 0.978, 23.506], [10.172, 5.731, 21.816], [10.498, 6.812, 13.215], [6.832, 2.791, 25.401], [9.463, 6.085, 24.93], [3.988, 0.98, 23.557], [4.189, 6.067, 25.442], [9.144, 0.465, 20.246], [2.863, 1.175, 25.203], [1.957, 7.015, 21.994], [10.354, 8.719, 13.036], [6.543, 9.948, 12.531], [3.777, 4.913, 16.879], [7.614, 7.789, 15.204], [3.552, 6.42, 18.194], [4.733, 9.691, 18.375], [3.864, 2.798, 17.502], [0.517, 5.147, 15.555], [4.792, 2.874, 15.429], [8.847, 9.649, 16.497], [6.455, 4.465, 14.134], [4.168, 7.828, 17.132], [5.809, 0.931, 15.406], [10.033, 10.032, 18.333], [10.407, 0.285, 12.838], [3.018, 2.294, 21.202], [7.847, 1.151, 16.055], [2.765, 5.479, 12.481], [0.908, 1.004, 17.489], [6.244, 5.85, 16.549], [7.92, 1.142, 18.626], [6.557, 9.114, 17.206], [9.731, 2.645, 17.32], [3.063, 2.366, 14.304], [5.858, 8.017, 15.766], [7.692, 6.979, 19.484], [4.705, 6.656, 14.644], [2.722, 7.618, 19.59], [9.23, 6.311, 15.043], [4.868, 0.958, 17.208], [5.261, 9.491, 22.167], [4.795, 3.353, 19.348], [1.061, 4.881, 13.477], [2.407, 1.659, 15.826], [5.053, 5.007, 15.326], [2.981, 4.154, 14.514]]}, "structure_after_r2SCAN": {"cell_angstrom": [10.5, 10.5, 31.0], "elements": "O O O Si O O O Si Si Si O O O O Si O O O O O O O O O O Si Si O O O Si Si O Si O O Si O O O Si Si Si O Si O O Si O O O O O O O O Si O Si O O Si Si O Si O Si Si O Si O O O Hf O O Hf O O Hf O O O Hf O O Hf Hf Hf O O Hf Hf O O O Hf Hf O O O O O O O Hf O Hf Hf Hf O O O O O O O Hf O O Hf O O Hf O Hf O O O Hf Hf O Hf O O O O O O O O Hf Hf O Nb O O O Nb Tm Tm O O Tm O O Tm O O O O O Nb O O O O Nb Nb O O O Tm O O O Tm O Nb O", "tags": "100111011010110110000010100110101110001000001010011100100010110000110111221221111112122221112211212222122111121212221111221121111111212112222121111111111111111111111111111111111111", "positions_angstrom": [[8.891, 8.733, 11.893], [8.244, 7.063, 5.19], [1.873, 1.411, 7.009], [8.271, 2.044, 17.208], [1.367, 2.57, 13.161], [2.41, 6.23, 10.126], [1.326, 9.439, 7.278], [6.557, 6.136, 10.693], [9.577, 2.556, 9.61], [7.905, 9.722, 8.485], [7.39, 5.307, 11.782], [9.821, 8.393, 6.468], [6.613, 7.649, 11.211], [5.206, 9.283, 14.686], [4.308, 3.884, 6.398], [1.662, 8.761, 12.135], [5.963, 3.346, 9.873], [9.495, 9.501, 8.815], [7.973, 9.884, 5.274], [5.726, 4.216, 5.675], [7.394, 2.097, 5.542], [3.8, 10.243, 7.503], [5.652, 1.206, 11.014], [7.485, 3.846, 7.591], [7.326, 5.916, 9.274], [7.238, 3.66, 5.978], [0.405, 1.994, 6.758], [8.149, 1.845, 9.942], [4.975, 5.855, 10.691], [1.698, 5.361, 7.745], [5.212, 0.183, 12.176], [2.68, 9.256, 8.126], [0.066, 2.222, 10.862], [2.581, 9.76, 11.26], [7.395, 2.782, 12.201], [7.784, 0.582, 7.604], [1.443, 4.853, 6.214], [3.001, 4.612, 5.704], [2.66, 4.67, 20.264], [8.394, 4.509, 5.2], [8.338, 4.94, 8.449], [3.43, 1.327, 7.398], [1.965, 6.646, 8.684], [0.536, 7.417, 8.741], [7.388, 9.019, 11.385], [4.382, 4.26, 8.002], [9.305, 4.164, 9.507], [0.031, 8.687, 7.871], [7.431, 8.528, 7.446], [2.367, 9.59, 9.678], [2.203, 0.803, 11.614], [4.596, 1.075, 13.416], [0.649, 3.451, 6.121], [0.347, 5.81, 5.411], [7.217, 9.727, 9.924], [4.195, 2.248, 6.311], [9.213, 5.822, 5.726], [9.158, 5.789, 7.353], [3.456, 5.403, 11.032], [9.852, 1.128, 5.878], [3.442, 3.845, 10.508], [6.82, 2.29, 10.758], [8.248, 0.815, 6.05], [3.086, 7.684, 8.065], [8.273, 8.459, 6.031], [10.147, 2.132, 8.153], [0.776, 1.43, 12.106], [4.417, 3.322, 9.331], [3.798, 1.894, 8.871], [7.666, 4.218, 12.925], [10.018, 8.579, 14.833], [4.146, 9.607, 11.64], [9.432, 1.002, 23.407], [5.508, 9.838, 24.108], [10.514, 4.295, 19.51], [4.234, 2.696, 25.305], [5.707, 6.159, 23.795], [1.793, 2.821, 17.909], [9.759, 7.918, 23.048], [4.431, 4.231, 21.07], [9.089, 4.505, 13.615], [5.618, 2.541, 21.585], [7.172, 3.184, 17.6], [3.127, 7.722, 25.052], [2.343, 10.16, 17.914], [1.34, 4.372, 23.612], [5.601, 2.626, 23.765], [8.061, 0.959, 24.943], [0.67, 6.368, 23.595], [5.342, 8.216, 19.857], [3.098, 9.79, 20.678], [7.049, 7.917, 20.846], [2.887, 4.375, 24.914], [3.688, 9.676, 25.5], [9.148, 3.77, 23.156], [7.333, 7.015, 22.647], [0.269, 2.57, 23.872], [1.322, 9.328, 19.623], [6.307, 8.107, 24.597], [7.156, 5.946, 25.292], [4.094, 4.279, 23.269], [6.622, 4.344, 23.388], [5.036, 6.117, 21.582], [9.021, 9.48, 24.905], [1.433, 8.317, 24.142], [0.3, 4.465, 17.336], [0.334, 2.701, 21.654], [4.446, 0.668, 21.357], [9.211, 3.984, 21.192], [8.282, 7.581, 24.466], [8.367, 2.05, 20.836], [9.43, 2.629, 25.425], [5.132, 5.72, 18.918], [1.756, 2.705, 25.477], [1.858, 6.13, 25.356], [1.411, 0.713, 23.937], [8.062, 9.548, 20.696], [3.91, 7.88, 21.354], [0.055, 0.352, 15.937], [0.729, 1.122, 19.416], [10.519, 9.809, 23.344], [4.161, 7.749, 23.394], [0.267, 9.976, 21.294], [6.67, 2.304, 19.652], [6.445, 0.016, 25.683], [7.255, 5.38, 18.298], [7.487, 4.291, 20.023], [9.029, 5.447, 17.149], [0.226, 7.742, 19.555], [1.088, 6.157, 20.246], [1.543, 2.853, 20.13], [5.552, 0.597, 19.729], [8.194, 4.272, 24.79], [1.683, 5.758, 18.06], [6.724, 0.898, 23.378], [10.279, 5.646, 21.7], [10.548, 6.77, 13.146], [6.955, 2.711, 25.273], [9.586, 6.005, 24.802], [4.111, 0.9, 23.429], [4.312, 5.987, 25.314], [9.278, 0.421, 20.164], [2.987, 1.095, 25.076], [2.066, 6.957, 21.85], [10.431, 8.676, 13.008], [6.631, 9.94, 12.508], [3.845, 4.828, 16.774], [7.675, 7.731, 15.205], [3.616, 6.315, 18.098], [4.681, 9.601, 18.332], [3.927, 2.72, 17.408], [0.589, 5.096, 15.469], [4.842, 2.738, 15.355], [8.864, 9.569, 16.456], [6.511, 4.364, 14.057], [4.246, 7.722, 17.031], [5.839, 0.729, 15.395], [10.145, 9.935, 18.244], [10.456, 0.239, 12.799], [3.135, 2.213, 21.055], [7.901, 1.071, 15.949], [2.847, 5.536, 12.467], [0.98, 0.904, 17.36], [6.289, 5.767, 16.45], [8.068, 1.055, 18.51], [6.515, 9.186, 17.01], [9.812, 2.565, 17.185], [3.141, 2.276, 14.214], [5.872, 7.926, 15.671], [7.769, 6.932, 19.3], [4.752, 6.549, 14.528], [2.84, 7.554, 19.451], [9.274, 6.238, 14.982], [4.845, 0.853, 17.155], [5.376, 9.407, 22.034], [4.919, 3.261, 19.224], [1.128, 4.841, 13.41], [2.432, 1.565, 15.717], [5.091, 4.911, 15.216], [3.085, 4.076, 14.39]]}, "notes_on_the_results": {"known_limit": "Where our DFT code holds a lanthanide's 4f shell in the core, it uses pslibrary's PAW files with an added f projector. That projector was set by agreement with VASP, so a repeat in VASP isn't wholly independent. "}, "run_times": ["melt and quench of 2 cells with the learned potential PET-MAD, 64 runs (180 atoms): 2,581 to 5,042 s each on 4 vCPUs (AMD EPYC, Intel Xeon).", "r²SCAN relaxation in our DFT code, 128 runs (180 atoms): 157 to 736 s each on 16 vCPUs (AMD EPYC, Intel Xeon).", "HSE06 single point in our DFT code, 4 runs (180 atoms): 952 to 1,019 s each on 16 vCPUs (AMD EPYC)."]}